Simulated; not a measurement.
{"formula": "RbCuIrBr6", "space_group": "C2", "property": "relaxed structure and formation energy", "method": {"name": "r²SCAN+rVV10", "program": "dft"}, "notes": ["A learned potential took the relaxation's first steps, and DFT finished it. No distortion of lower symmetry was looked for, except any that an order of spins or orbitals brings, so the crystal may be unstable against one.", "The values with spin–orbit coupling rest on a further run, with no atom moved and the spins started along c. All the others leave it out.", "The hull is built from a list of measured and predicted phases of these elements, in the same method. Most of those were relaxed by a learned potential and then loosely by DFT, which in a few left the potential's cell as it was.", "In our tests the cohesive energies of 22 transition metals missed by 0.4 eV per atom on average, and a compound carries its elements' errors in proportion.", "A label such as Br1 counts that element's sites, in the structure's order.", "The formation energy is relative to bcc Rb, fcc Cu, fcc Ir and solid Br₂.", "Our list of phases has no other structure of this formula, so none was compared.", "r²SCAN binds monovalent Cu in halides too weakly against divalent Cu and the metal, by 0.3 to 0.5 eV for each Cu atom in our tests against measurement. So it makes the real CuCl, CuBr and CuI unstable, and halides with less Cu too stable.", "Without a U, the gap in r²SCAN+rVV10 of a compound with moments on an open d shell can be several times too narrow.", "r²SCAN+rVV10 can choose the wrong magnetic order, or give one to a crystal that really has none."], "caution": "Some of these results are doubtful; see the notes after them.", "structure": {"cell": {"a": 6.455, "b": 11.427, "c": 7.662, "beta": 90.56}, "sites": [["Rb", "2a", 0, 0, 0], ["Cu", "2b", 0, 0.3384, 0.5], ["Ir", "2b", 0, 0.6764, 0.5], ["Br", "4c", 0.1453, 0.5192, 0.3175], ["Br", "4c", 0.1824, 0.8282, 0.3254], ["Br", "4c", 0.1926, 0.1877, 0.2999]], "relaxed_in": "r²SCAN+rVV10", "before_relaxation": {"source": "a calculated one from the Alexandria database", "space_group": "P312", "cell": {"a": 6.701, "c": 7.811}, "sites": [["Rb", "1a", 0, 0, 0], ["Cu", "1d", "1/3", "2/3", 0.5], ["Ir", "1f", "2/3", "1/3", 0.5], ["Br", "6l", 0.3715, 0.0137, 0.6817]]}}, "values": {"formation_energy_eV_per_atom": -0.701, "energy_above_hull_meV_per_atom": 66, "cohesive_energy_eV_per_atom": 3.08, "band_gap_eV": 0.27, "gap_is_direct": false, "least_direct_gap_eV": 0.29, "density_g_per_cm3": 4.82, "volume_Å3_per_atom": 31.4, "magnetic_order": "ferromagnetic", "kind_of_order_is_decided_in_this_method": false, "net_moment_μB_per_formula_unit": 1.0, "formation_energy_with_spin_orbit_eV_per_atom": -0.701, "band_gap_with_spin_orbit_eV": 0.18, "dimensions_of_bonding": 3, "is_polar": true, "nearest_neighbours_Å": {"Cu–Br": 2.44, "Ir–Br": 2.47, "Rb–Br": 3.36}, "neighbours": {"Rb": "6 Br (2 at 3.36, 2 at 3.37 and 2 at 3.38 Å)", "Cu": "6 Br (2 at 2.44, 2 at 2.63 and 2 at 2.67 Å) [CuBr₆ octahedron, angles 79 to 98°]", "Ir": "6 Br (2 at 2.47, 2 at 2.49 and 2 at 2.50 Å) [IrBr₆ octahedron, angles 85 to 95°]", "Br1": "1 Ir at 2.47 Å, 1 Cu at 2.67 Å (Ir–Br–Cu 97°) and 1 Rb at 3.36 Å", "Br2": "1 Cu at 2.44 Å, 1 Ir at 2.49 Å (Cu–Br–Ir 98°) and 1 Rb at 3.38 Å", "Br3": "1 Ir at 2.50 Å, 1 Cu at 2.63 Å (Ir–Br–Cu 93°) and 1 Rb at 3.37 Å"}, "shortest_distances_of_other_pairs_Å": {"Cu–Ir": 3.72}, "lowest_mixture_of_other_formulas": [{"formula": "RbCuBr3", "space_group": "I4/mcm", "share_of_atoms": 0.556, "formation_energy_eV_per_atom": -1.071, "structure_is_from": "OQMD"}, {"formula": "IrBr3", "space_group": "C2/m", "share_of_atoms": 0.444, "formation_energy_eV_per_atom": -0.386, "structure_is_from": "the Materials Project"}], "energy_above_that_mixture_meV_per_atom": 66}, "notes_on_the_results": {"notes": ["The crystal's relaxation began in space group P312 with 9 atoms in the primitive cell, and didn't keep that symmetry.", "Through its 6 Br, Cu shares edges with 3 Ir. Through its 6 Br, Ir shares edges with 3 Cu. That count leaves out Rb.", "The magnetic order is undecided, since the lowest states are too close to rank with confidence.", "The starting structure's symmetry leaves electrons in a partly filled degenerate level, so strains that split it were tried too, and led to this state.", "The band gap is indirect, from a point near k = (0.51, 0, −0.33) to a point near k = (0.4, 0, 0.4). At their nearest, the two edges' k-points lie 0.25 Å⁻¹ apart. Both edges of the gap belong to the minority spin. The least direct gap within one spin lies at a point near k = (0.44, 0, 0.44). Here k is in the reciprocal axes of the conventional cell.", "Spin–orbit coupling changes the gap by at most a third, and on average narrows the direct gaps by under a third of the least one, so the bands are taken not to be inverted by it."], "on_the_method": {"known_error": "On compounds with a large volume per atom in our tests, it missed measured formation enthalpies by 0.06 eV per atom and volumes by 1.7% on average. Its competing phases and elements may have used any of our builds. Put on one zero, their energies agreed within 0.13 meV per atom in nine of ten, but about one magnetic run in fifty ended in another state."}}, "run_times": {"relaxation_and_ground_state": ["The learned potential PET-MAD, first guess at the structure, which DFT may not use (9 atoms): 10 s on 4 vCPUs (Intel Xeon).", "r²SCAN+rVV10 single point, 13 runs (9 atoms): from 6 s (81 k-points, light settings) to 38 s (4×4×4 k-mesh, spin-polarised, light settings) on 4 vCPUs, summing to 4.0 min.", "r²SCAN+rVV10 single point, 16 runs (spin-polarised): from 6 s (9 atoms, 108 k-points, light settings) to 73 s (18 atoms, 224 k-points) on 16 vCPUs, summing to 4.5 min.", "r²SCAN+rVV10 relaxation, 4 runs (spin-polarised): from 15 s (9 atoms, 150 k-points, 5 steps) to 41 s (18 atoms, 72 k-points, 7 steps) on 16 vCPUs (Intel Xeon), summing to 2.0 min.", "r²SCAN+rVV10 single point with band energies, 4 runs (9 atoms, spin-polarised): from 8 s (48 k-points, bands at 18 k-points) to 36 s (144 k-points, bands at 30 k-points) on 16 vCPUs (Intel Xeon), summing to 1.7 min.", "r²SCAN+rVV10+SOC single point with band energies, 2 runs (9 atoms, 48 k-points): 25 s (with a search for the band edges over many further k-points) and 27 s (bands at 18 k-points) on 16 vCPUs (Intel Xeon).", "Together these used 2.7 vCPU-hours."]}}